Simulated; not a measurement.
{"formula": "SrSbS2I", "space_group": "P2_1/m", "property": "refractive index and optical absorption", "method": {"name": "r²SCAN+rVV10 by independent particles, moved to HSE06's gap, without excitons, local fields, phonons or spin–orbit coupling", "program": "dft", "known_error": "In our tests on 54 crystals with direct gaps over 1.2 eV, it missed the refractive index measured below the gap by 3% on average, while Abbe numbers were about a quarter too high, and absorption near the edge was often only half the measured."}, "notes": ["If p, d or f levels of Sb and I form a band edge, spin–orbit coupling mixes them, which can shrink the spread between polarisations.", "The onsets share the error of HSE06's gap. In our tests on 150 semiconductors to which it gave 1 to 4 eV, HSE06 missed the measured gap by 0.3 eV on average, and was up to about 1 eV too narrow in ionic ones.", "Coordinates of k are in the reciprocal axes of the conventional cell.", "The remaining notes are on the crystal's structure and ground state.", "The gap in r²SCAN+rVV10 is typically 20 to 30% too narrow, by our tests."], "caution": "Some of these results are doubtful; see the notes after them.", "structure": {"cell": {"a": 7.368, "b": 5.273, "c": 8.906, "beta": 106.15}, "sites": [["Sr", "2e", 0.2009, 0.25, 0.4341], ["Sb", "2e", 0.1647, 0.25, 0.9224], ["S", "2e", 0.9313, 0.25, 0.0759], ["S", "2e", 0.9644, 0.25, 0.6566], ["I", "2e", 0.5723, 0.25, 0.3051]], "relaxed_in": "r²SCAN+rVV10", "starting_structure": "a calculated one from the Alexandria database"}, "values": {"refractive_index_at_long_wavelengths": 2.4, "electronic_permittivity": 5.74, "refractive_index_at_589_nm": 2.64, "refractive_index_at_589_nm_by_polarisation": {"nearly perpendicular to the bc plane": 2.29, "at 5° from c": 2.5, "along b": 3.07}, "birefringence_at_long_wavelengths": 0.477, "birefringence_at_589_nm": 0.78, "abbe_number": null, "onset_of_direct_absorption_at_1_per_μm_eV": 2.8, "onset_above_band_gap_eV": 0.37, "onset_of_direct_absorption_at_10_per_μm_eV": 2.91, "direct_absorption_at_589_nm_per_μm": 0, "efficiency_of_an_ideal_solar_cell_0.5_μm_thick_by_direct_absorption_percent": 6.0}, "ground_state": {"method": "r²SCAN+rVV10", "program": "dft", "energy_above_hull_meV_per_atom": 31, "magnetic_order": "none"}, "notes_on_the_results": {"notes": ["Every transition is moved up by 0.46 eV, which makes the least direct gap 2.80 eV, as in HSE06. The band gap in HSE06 is 2.43 eV, and without phonons nothing is absorbed between the two.", "The transition across r²SCAN+rVV10's least direct gap, at a point near k = (0.03, 0.38, 0.47), is allowed: its Kane energy 2|p|²/m is 2.13 eV, as a mean over polarisations.", "Some polarisation reaches 1 per μm at 2.80 eV, and at 3.20 eV all of them do, a spread of 0.40 eV. The first polarisation lies along b and the last at 4° from a, 90° apart.", "Up to 10 eV, the mean ε₂, smoothed by 0.1 eV, has peaks of 6.2 at 3.2 eV, 6.6 at 4.8 eV and 7.0 at 7.6 eV.", "The mean index rises by 0.2961 from 656 to 486 nm, for an Abbe number of 5.5, which doesn't count, since with phonons the crystal would absorb some of that light across its indirect gap.", "Sunlight (AM1.5G) offers 7.1 mA/cm² above the band gap of 2.43 eV, of which a film 500 nm thick on a mirror, with no reflection at its front, absorbs 3.1 by direct transitions. With only the radiative loss of a perfect absorber with that gap, a film's efficiency would be 6.0%. With so indirect a gap a real film also absorbs with a phonon's help, as silicon does, and could be far more efficient.", "Spin–orbit coupling, which is left out, narrows the least direct gap by 0.07 eV, and may move the onsets by as much."]}, "run_times": {"this_property": ["HSE06 single point with band energies (10 atoms, 45 k-points, bands at 9 k-points): 14 s on 16 vCPUs (AMD EPYC).", "r²SCAN+rVV10 single point with independent-particle optics (10 atoms, 54 k-points, 122 bands, k·p interpolation between the k-points): 85 s on 4 vCPUs (Intel Xeon).", "r²SCAN+rVV10 single point with independent-particle optics (10 atoms, 54 k-points, 1 k-point for the optics, 31 empty bands): 47 s on 4 vCPUs (Intel Xeon).", "Together these used 13 vCPU-minutes."]}}